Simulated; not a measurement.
{"formula": "Li2HgCdF6", "space_group": "Cm", "property": "refractive index and optical absorption", "method": {"name": "r²SCAN by independent particles, moved to HSE06's gap, without excitons, local fields, phonons or spin–orbit coupling", "program": "dft", "known_error": "In our tests on 54 crystals with direct gaps over 1.2 eV, it missed the refractive index measured below the gap by 3% on average, while Abbe numbers were about a quarter too high, and absorption near the edge was often only half the measured."}, "notes": ["If p, d or f levels of Hg form a band edge, spin–orbit coupling mixes them, which can brighten a weak or forbidden transition, though not one that parity forbids, and can shrink the spread between polarisations.", "The onsets rest on HSE06's gap, which is too narrow in such halides, and leave out excitons, which lower a real edge and so take back part of that error. In our tests on five, that gap lay from 1.5 eV under the measured edge of absorption to 0.3 above it.", "The remaining notes are on the crystal's structure and ground state.", "The gap of a halide in r²SCAN is typically 25 to 35% too narrow, by our tests.", "With spin–orbit coupling a gap in r²SCAN is usually too narrow, so it needn't be nearer the real one than the gap without."], "caution": "Some of these results are doubtful; see the notes after them.", "structure": {"cell": {"a": 7.535, "b": 7.729, "c": 5.338, "beta": 134.54}, "sites": [["Li", "4b", 0, 0.2467, 0], ["Hg", "2a", 0.4884, 0, 0.5052], ["Cd", "2a", 0.9802, 0, 0.4555], ["F", "2a", 0.0192, 0, 0.8936], ["F", "2a", 0.5374, 0, 0.1549], ["F", "4b", 0.2442, 0.182, 0.5097], ["F", "4b", 0.2505, 0.3124, 1.0011]], "relaxed_in": "r²SCAN", "starting_structure": "a calculated one from the Alexandria database"}, "values": {"refractive_index_at_long_wavelengths": 1.63, "electronic_permittivity": 2.66, "refractive_index_at_589_nm": 1.65, "refractive_index_at_589_nm_by_polarisation": {"along b": 1.63, "nearly perpendicular to the bc plane": 1.65, "at 9° from c": 1.68}, "birefringence_at_long_wavelengths": 0.047, "birefringence_at_589_nm": 0.05, "abbe_number": 43, "onset_of_direct_absorption_at_1_per_μm_eV": 4.79, "onset_above_band_gap_eV": 0.31, "onset_of_direct_absorption_at_10_per_μm_eV": 5.26, "direct_absorption_at_589_nm_per_μm": 0, "efficiency_of_an_ideal_solar_cell_0.5_μm_thick_by_direct_absorption_percent": 0.0}, "ground_state": {"method": "r²SCAN", "program": "dft", "energy_above_hull_meV_per_atom": 35, "magnetic_order": "none"}, "notes_on_the_results": {"notes": ["Every transition is moved up by 1.36 eV, which makes the least direct gap 4.48 eV, as in HSE06. That is also its band gap.", "The transition across r²SCAN's least direct gap, at Γ, is weak: its Kane energy 2|p|²/m is 0.06 eV, as a mean over polarisations. The first transition at that point whose mean Kane energy is 1 eV or more lies 0.44 eV higher.", "Direct absorption that is under 1 per μm, but can still matter in a thick piece, begins at the least direct gap of 4.48 eV.", "Some polarisation reaches 1 per μm at 4.77 eV, and at 4.92 eV all of them do, a spread of 0.14 eV. The first polarisation lies along b and the last nearly perpendicular to the bc plane, 90° apart.", "Up to 11 eV, the mean ε₂, smoothed by 0.1 eV, has peaks of 1.5 at 6.8 eV and 1.5 at 8.9 eV.", "Spin–orbit coupling, which is left out, narrows the least direct gap by 0.07 eV, and may move the onsets by as much."]}, "run_times": {"this_property": ["HSE06 single point with band energies (10 atoms, 48 k-points, bands at 4 k-points): 11 s on 16 vCPUs (Intel Xeon).", "r²SCAN single point with independent-particle optics (10 atoms, 144 k-points, 72-point k-mesh for the optics, 71 bands, k·p interpolation between the k-points): 55 s on 4 vCPUs (Intel Xeon).", "r²SCAN single point with independent-particle optics (10 atoms, 144 k-points, 1 k-point for the optics, 16 empty bands): 27 s on 4 vCPUs (Intel Xeon).", "Together these used 8.4 vCPU-minutes."]}}